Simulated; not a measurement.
{"formula": "Ga2O3", "space_group": "Pbcn", "property": "point defect", "of": {"defect": "C on O's site", "site": ["O", "8d", 0.1538, 0.3925, 0.3971]}, "method": {"name": "DD-RSH-CAM supercell at one k-point, with the atoms held where r²SCAN left them after a search in PBEsol, and corrected for its size", "program": "VASP 6.6.1, with our DFT code for the band gap and the permittivities, and pydefect 0.10.1 for the correction", "known_error": "Four deep acceptors' levels were 0.4 to 1.2 eV deeper than measured."}, "notes": ["In our tests on nine oxides of Zn, Cd or main-group metals, DD-RSH-CAM's gap was always wider than the measured one, by 0.7 eV on average. So this gap may be too wide, and levels may lie nearer one edge or both than is given.", "The remaining notes are on the crystal's structure and ground state.", "The gap in r²SCAN is typically 20 to 30% too narrow, by our tests."], "caution": "Some of these results are doubtful; see the notes after them.", "structure": {"cell": {"a": 7.351, "b": 4.996, "c": 5.11}, "sites": [["Ga", "8d", 0.1138, 0.2473, 0.0286], ["O", "4c", 0, 0.9525, 0.25], ["O", "8d", 0.1538, 0.3925, 0.3971]], "relaxed_in": "r²SCAN", "starting_structure": "a calculated one from the Materials Cloud three-dimensional crystals database, as copied in the data set Massive Atomic Diversity"}, "values": {"host_band_gap_eV": 5.45, "stable_charges": [4, -1, -2], "further_charges_may_be_stable": true, "transition_levels": [{"charges": "+4/-1", "above_valence_band_eV": 3.89, "below_conduction_band_eV": 1.56}, {"charges": "-1/-2", "above_valence_band_eV": 4.62, "below_conduction_band_eV": 0.83}]}, "ground_state": {"method": "r²SCAN", "program": "our DFT code", "energy_above_hull_meV_per_atom": 77, "magnetic_order": "none"}, "notes_on_the_results": {"notes": ["Charges from +4 to −2 were calculated, in a supercell of 80 atoms whose images lie 10.0 Å apart. There, at one mean-value k-point, away from Γ, VASP relaxed 23 defect structures with PBEsol, and then, with r²SCAN, the best at each charge that the defect held. A relaxation stops, often at its first step in the second functional, once it is predicted to gain under 4 meV more in the first or 8 meV in the second, and that gain is counted. One that runs out of steps may have up to 50 meV left. The size correction (after Kumagai and Oba) uses a static permittivity of 13.2 to 19.3 by axis. Of two sites it is on the one that is lowest at a charge of −2, by 0.48 eV in PBEsol. Its other charges were started only there, and on another site its levels may differ.", "VASP then ran DD-RSH-CAM on seven of the defect's structures and on the perfect cell, with the atoms held. Those are the states that were stable in r²SCAN or might become so, and the hybrid hasn't tested any other charge. The valence-band top is the perfect cell's highest level, moved by r²SCAN's step from its k-point to the true top, and the gap of 5.4 eV is DD-RSH-CAM's by our DFT code. DD-RSH-CAM's share of exact exchange falls from 100% at short range to 24% at long range, which is the inverse of the crystal's electronic permittivity, and is half way between at 0.3 Å.", "As the Fermi level rises through the gap, the defect's charge goes from +4 to −1, then −2. (+4/−1) lies 3.89 eV above the valence-band top and 1.56 eV below the conduction-band bottom. It takes more than one electron at once (negative U), and there the charge +3 lies 0.48 eV higher, +2 lies 0.28 eV higher, +1 lies 0.37 eV higher and 0 lies 0.03 eV higher. (−1/−2) lies 4.62 eV above the valence-band top and 0.83 eV below the conduction-band bottom.", "Counting from the valence-band top, the study from r²SCAN's energies, in HSE06's gap of 4.3 eV, has (+4/0) at 2.83 eV; (0/−1) at 2.89 eV; (−1/−2) at 3.80 eV. That puts (+4/0) 1.47 eV, (0/−1) 1.41 eV and (−1/−2) 0.50 eV below HSE06's conduction-band bottom.", "At a charge of −2, it has 4 Ga at 1.90 to 1.96 Å, where O had 4 Ga at 1.94 to 2.13 Å. At a charge of −1, with one unpaired electron and 56% of the atoms' spin on one C, it has 4 Ga at 1.92 to 2.15 Å, where O had 4 Ga at 1.94 to 2.13 Å. At a charge of +4, it has 3 O at 1.38 to 1.43 Å and 1 Ga at 1.92 Å, where O had 4 Ga at 1.94 to 2.13 Å (of which 3 Ga are now 2.63 to 3.04 Å away), and lies 1.2 Å off the site, and one O atom has moved 2.3 Å towards the defect's site.", "At a charge of +3, DD-RSH-CAM leaves a force of 1.1 eV/Å, net of any in the perfect cell, on an atom of a localised state that misses being stable by 0.48 eV, so that state might gain up to some tenths of an eV by relaxing.", "No charge more positive than +4 was calculated, though it may reach one, so a level may be missing. Only the nearest neighbours are listed, so longer bonds may be left out.", "The remaining notes are on the crystal's structure and ground state.", "The crystal lies 77 meV per atom above another structure of this formula, a measured one (COD 2004987) in space group C2/m."]}, "run_times": {"this_property": ["Our DFT code, r²SCAN DFPT permittivity and Born charges with their ground state (20 atoms, 75 k-points, further k-points of its own for the field's response): 19 s on 16 vCPUs (AMD EPYC).", "Our DFT code, RPA@r²SCAN dielectric matrix at one q-point with its ground state (20 atoms, 4 k-points, 783 empty bands, 150 eV screening cutoff): 21 s on 16 vCPUs (AMD EPYC).", "Our DFT code, DD-RSH-CAM single point (20 atoms, 36 k-points): 53 s on 16 vCPUs (Intel Xeon Platinum 8375C).", "Our DFT code, DD-RSH-CAM's screened stand-in single point with band energies (20 atoms, 36 k-points, bands at 4 k-points): 62 s on 16 vCPUs (AMD EPYC).", "Our DFT code, r²SCAN single point (20 atoms, 75 k-points): 8 s on 4 vCPUs (AMD EPYC).", "Our DFT code, HSE06 single point with band energies (20 atoms, 36 k-points, bands at 4 k-points): 67 s on 16 vCPUs (AMD EPYC).", "Our DFT code, r²SCAN single point with band energies (20 atoms, 96 k-points, bands at 4 k-points): 11 s on 4 vCPUs (AMD EPYC).", "Our DFT code, r²SCAN DFPT Γ-point phonons, permittivity and Born charges with their ground state (20 atoms, 75 k-points, further k-points of its own for the field's response): 37 s on 16 vCPUs (AMD EPYC).", "pydefect, finite-size charge corrections, 32 runs: 1 to 3 s each on 4 vCPUs (AMD EPYC), summing to 72 s.", "Its runs, timed or not, include those on the perfect crystal, and the semilocal search for the defect's structures."]}}